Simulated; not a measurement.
{"formula": "TlCuPaTe3", "space_group": "Cmcm", "property": "refractive index and optical absorption", "method": {"name": "r²SCAN+rVV10 by independent particles, moved to HSE06's gap, without excitons, local fields, phonons or spin–orbit coupling", "program": "dft", "known_error": "We have no test on magnets, and in our tests on 54 other crystals with direct gaps over 1.2 eV, it missed the refractive index measured below the gap by 3% on average."}, "notes": ["Spin–orbit coupling, which is left out, splits a partly filled f shell, and may change the gap and this spectrum markedly.", "The onsets share the error of HSE06's gap. We have no test on such magnets, and in our tests on four magnetic dioxides of actinides HSE06 missed the measured gap by 0.3 eV on average.", "The remaining notes are on the crystal's structure and ground state.", "Few compounds of Pa have been made, so a missing competing phase is likelier than usual.", "A partly filled 5f shell has several states in r²SCAN, and a calculation can end in one that is up to 0.1 eV per atom above the lowest, with another gap and another ranking of the magnetic orders.", "With moments on an open 5f shell, the gap in r²SCAN+rVV10 was typically one to two thirds of HSE06's in our tests, both without spin–orbit coupling, which may narrow them.", "With spin–orbit coupling a gap in r²SCAN+rVV10 is usually too narrow, so it needn't be nearer the real one than the gap without.", "r²SCAN+rVV10 can choose the wrong magnetic order, or give one to a crystal that really has none."], "caution": "Some of these results are doubtful; see the notes after them.", "values": {"refractive_index_at_long_wavelengths": 2.93, "electronic_permittivity": 8.61, "refractive_index_at_589_nm": 3.3, "refractive_index_at_589_nm_by_polarisation": {"along a": 3.39, "along b": 3.13, "along c": 3.37}, "birefringence_at_long_wavelengths": 0.168, "birefringence_at_589_nm": 0.26, "abbe_number": null, "onset_of_direct_absorption_at_1_per_μm_eV": 1.93, "onset_above_band_gap_eV": 0.17, "onset_of_direct_absorption_at_10_per_μm_eV": 2.98, "direct_absorption_at_589_nm_per_μm": 3.0, "efficiency_of_an_ideal_solar_cell_0.5_μm_thick_by_direct_absorption_percent": 19.1}, "structure": {"cell": {"a": 4.325, "b": 15.165, "c": 11.381}, "sites": [["Tl", "4c", 0, 0.2483, 0.25], ["Cu", "4c", 0, 0.532, 0.25], ["Pa", "4a", 0, 0, 0], ["Te", "4c", 0, 0.9281, 0.25], ["Te", "8f", 0, 0.3636, 0.5657]], "relaxed_in": "r²SCAN+rVV10", "starting_structure": "a calculated one from the Open Quantum Materials Database"}, "ground_state": {"method": "r²SCAN+rVV10", "program": "dft", "energy_above_hull_meV_per_atom": 0, "magnetic_order": "antiferromagnetic"}, "notes_on_the_results": {"notes": ["Every transition is moved up by 1.12 eV, which makes the least direct gap 1.80 eV, as in HSE06. The band gap in HSE06 is 1.76 eV, and without phonons nothing is absorbed between the two.", "The transition across r²SCAN+rVV10's least direct gap is forbidden or nearly so: its Kane energy 2|p|²/m is under 0.01 eV. The first transition at that point whose mean Kane energy is 1 eV or more lies 1.94 eV higher.", "Some polarisation reaches 1 per μm at 1.90 eV, and at 2.11 eV all of them do, a spread of 0.21 eV. By axis, it is first reached at 1.93 eV along a, 2.11 eV along b and 1.90 eV along c.", "Up to 9 eV, the mean ε₂, smoothed by 0.1 eV, has peaks of 0.69 at 2.1 eV, 13 at 3.8 eV and 14 at 5.3 eV.", "Light of 589 nm lies above the direct gap, so the index there is the real part of a complex one, which we haven't tested and which can change fast with the wavelength. The mean index rises by 0.2517 from 656 to 486 nm, for an Abbe number of 9.1, which doesn't count, since the crystal absorbs at or near those wavelengths.", "Sunlight (AM1.5G) offers 20.9 mA/cm² above the band gap of 1.76 eV, of which a film 500 nm thick on a mirror, with no reflection at its front, absorbs 14.4. With only the radiative loss of a perfect absorber with that gap, a film's efficiency would be 19.1%. That is as uncertain as the absorption near the edge.", "The shift exceeds the gap that it corrects, so the strength of the absorption near the edge is uncertain. Where that absorption is strong, the index is uncertain too, even at long wavelengths. In a magnet one shift for all transitions is crude, and those within an ion's own shell, which colour many such crystals, are missing. With Tl and Pa, spin–orbit coupling could lower the edge by anything from almost nothing to about 1.2 eV, and no value from this spectrum is corrected for that. If p, d or f levels of Tl, Pa and Te form a band edge, spin–orbit coupling mixes them, which can brighten a weak or forbidden transition, though not one that parity forbids, and can shrink the spread between polarisations. r²SCAN+rVV10 misplaces the f levels of Pa, so the transitions from or to them are unreliable.", "The remaining notes are on the crystal's structure and ground state.", "The ground state's moments on protactinium are the spins alone, without the orbital moments that spin–orbit coupling brings. The real moments on protactinium, and their order, may be quite different, or they may vanish.", "Against the structure on which the magnetic orders were first compared, the lowest one's relaxation strains the crystal by up to 2.7%.", "The ground state's band edges weren't searched for again with spin–orbit coupling, so its gap with that may be too wide."]}, "run_times": {"this_property": ["HSE06 single point with band energies, with its SCF unconverged, 2 runs (24 atoms, 12 k-points, bands at 9 k-points, spin-polarised): 4.8 to 11 min each on 32 vCPUs (Intel Xeon).", "PBEsol+U single point, 2 runs (24 atoms, 4 k-points, spin-polarised): 43 s to 12 min each on 4 vCPUs (Intel Xeon).", "PBEsol+U search for the lowest filling of the orbitals (24 atoms, 4 k-points, spin-polarised, light settings): 8.0 min on 4 vCPUs (Intel Xeon).", "HSE06 single point with band energies (24 atoms, 12 k-points, bands at 9 k-points, spin-polarised): 38 min on 32 vCPUs (Intel Xeon).", "r²SCAN+rVV10 single point with independent-particle optics, with its SCF unconverged, 2 runs (24 atoms, 72 k-points, spin-polarised): 13 min (178 empty bands) and 16 min (1 k-point for the optics, 87 empty bands) on 16 vCPUs (Intel Xeon).", "r²SCAN+rVV10 single point with independent-particle optics, 2 runs (24 atoms, 72 k-points, spin-polarised): 21 min (1 k-point for the optics, 87 empty bands) and 2.4 h (178 empty bands, k·p interpolation between the k-points) on 32 vCPUs (Intel Xeon).", "Together these used 126 vCPU-hours."]}}